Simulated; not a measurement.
{"formula": "Sr2MnRh3Ge4", "space_group": "P-4m2", "property": "electric field gradients and quadrupole couplings", "method": {"name": "r²SCAN", "program": "dft", "known_error": "In our tests on 74 crystals, none a known magnet or with a U, 83 quadrupole couplings lay typically 10% from the measured ones, but small ones can be far off, and in four salts with nearly degenerate d orbitals Fe's Mössbauer splittings were mostly 1.6 to 3 times too large."}, "notes": ["The gradients are for atoms at rest. Vzz is the tensor's principal value of largest size. A coupling is the size of eQVzz/h, for the isotope's tabulated quadrupole moment Q (Stone, IAEA, INDC(NDS)-0833, 2021). A site's number counts its element's sites in the structure's order.", "The gradients are those of the magnetic state, whose order, uneven filling of the orbitals or slight distortion can give a site a gradient or an asymmetry that the structure's symmetry forbids. Where it makes a site's atoms differ, the largest is given. An NQR line leaves out the hyperfine field of that order, which would split it.", "The remaining notes are on the crystal's structure and ground state.", "r²SCAN can give a metal moments that are too large, or that the real one lacks, and can choose the wrong order."], "caution": "Some of these results are doubtful; see the notes after them.", "structure": {"cell": {"a": 4.29, "c": 10.38}, "sites": [["Sr", "2g", 0, 0.5, 0.2532], ["Mn", "1a", 0, 0, 0], ["Rh", "1b", 0.5, 0.5, 0], ["Rh", "2g", 0, 0.5, 0.6213], ["Ge", "1c", 0.5, 0.5, 0.5], ["Ge", "1d", 0, 0, 0.5], ["Ge", "2g", 0, 0.5, 0.8699]], "relaxed_in": "r²SCAN", "starting_structure": "a calculated one from the Alexandria database"}, "values": {"sites": {"Sr": {"Vzz_1e21_V_per_m2": 1.77, "asymmetry": 0.26, "isotope": "87Sr", "quadrupole_coupling_size_MHz": 13.1, "highest_NQR_line_MHz": 2.17}, "Mn": {"Vzz_1e21_V_per_m2": 3.39, "asymmetry": 0.0, "Vzz_axis": "along c", "isotope": "55Mn", "quadrupole_coupling_size_MHz": 27.0, "highest_NQR_line_MHz": 8.11}, "Rh1": {"Vzz_1e21_V_per_m2": 0.16, "asymmetry": 0.0}, "Rh2": {"Vzz_1e21_V_per_m2": -3.26, "asymmetry": 0.02}, "Ge1": {"Vzz_1e21_V_per_m2": -7.8, "asymmetry": 0.0, "isotope": "73Ge", "quadrupole_coupling_size_MHz": 37.0, "highest_NQR_line_MHz": 6.16}, "Ge2": {"Vzz_1e21_V_per_m2": -7.81, "asymmetry": 0.0, "isotope": "73Ge", "quadrupole_coupling_size_MHz": 37.0, "highest_NQR_line_MHz": 6.17}, "Ge3": {"Vzz_1e21_V_per_m2": -2.75, "asymmetry": 0.48, "isotope": "73Ge", "quadrupole_coupling_size_MHz": 13.0, "highest_NQR_line_MHz": 2.13}}}, "ground_state": {"method": "r²SCAN", "program": "dft", "energy_above_hull_meV_per_atom": 131, "magnetic_order": "ferromagnetic", "kind_of_order_is_decided_in_this_method": false}, "notes_on_the_results": {"notes": ["By Löwdin's projections, Mn's d orbitals hold 5.57 electrons, and dxy + dx²−y² − (dxz + dyz)/2 − dz² is +0.05, with z along the axis of Vzz. These counts move charge from anions to cations, so they compare only between sites with like neighbours, and to about 0.03 electron. A positive imbalance makes Vzz more positive, but uneven p orbitals, which aren't counted, often outweigh it.", "At Sr, Rh1, Rh2, Ge1, Ge2 and Ge3, a coarser mesh of k-points may change the gradient by up to a quarter, or by 0.04 × 10²¹ V/m² where it is small.", "The remaining notes are on the crystal's structure and ground state.", "The magnetic order is undecided, since the lowest states are too close to rank with confidence."]}, "run_times": {"this_property": ["r²SCAN single point with electric field gradients, 2 runs (10 atoms, spin-polarised): 76 s (2,048 k-points) and 2.2 min (968 k-points) on 16 vCPUs.", "r²SCAN single point (10 atoms, 512 k-points, spin-polarised): 64 s on 16 vCPUs (Intel Xeon).", "Together these used 72 vCPU-minutes."]}}